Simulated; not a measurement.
{"formula": "V4NiGeC2", "space_group": "P-6m2", "property": "optical response and colour of a metal", "method": {"name": "r²SCAN", "program": "dft", "known_error": "In our tests on 21 metals, its reflectance near 633 nm missed the measured one by 4 percentage points in the median, but by 19 to 28 in copper, TiN and AuAl₂, and in an earlier test by 38 in VN."}, "notes": ["The spectrum is that of independent particles, without local fields or spin–orbit coupling. The free electrons' damping isn't calculated, but taken as 0.1 eV. The transitions between bands are smeared by 0.1 eV, and their lifetimes, which would smooth peaks and dips, are left out.", "A reflectance is a flat surface's at normal incidence, and the colour is that of its mirror reflection in daylight. They and ε are means over polarisations. The film is free-standing and has that mean ε, and the sunlight is AM1.5G. The sphere is far smaller than the wavelength, and a value for a range is a mean over photon energy.", "The lowest plasmon is taken as the first energy at which ε₁ rises through zero with an ε₂ under 2, or under 5 if that zero is sharp. The strongest peak of energy loss can lie far higher. Over 8 eV ε₁ often grazes zero, so the plasmon can be many eV wide, and another zero could have counted. Its energy hasn't been tested against measurement."], "values": {"unscreened_plasma_energy_of_free_electrons_eV": 3.24, "least_unscreened_plasma_energy_over_polarisations_eV": 1.8, "polarisation_of_plasmon_and_onset": "across c", "lowest_plasmon_eV": 18.71, "interband_onset_eV": null, "reflectance_percent": {"450 nm": 52, "550 nm": 56, "633 nm": 56, "650 nm": 57}, "permittivity_at_633_nm": {"ε1": 0.0, "ε2": 23}, "interband_ε2": {"0.5 eV": 76, "0.75 eV": 54, "1 eV": 50, "1.25 eV": 46, "1.5 eV": 34, "2 eV": 23, "3 eV": 13, "5 eV": 14}, "plasmonic_quality_−ε1/ε2_at_633_nm": 0.0, "colour_CIELAB": {"L*": 80, "a*": -1, "b*": 3, "C*": 3}, "sunlight_absorbed_by_an_opaque_piece_percent": 40, "daylight_through_a_10_nm_film_percent": 19, "width_of_hyperbolic_range_eV": 0.0, "absorption_of_a_small_sphere_in_water_um2_per_um3": {"400 to 700 nm": 14, "700 to 1350 nm": 3.8}, "mean_interband_ε2_from_800_to_2500_nm": 49}, "structure": {"cell": {"a": 2.917, "c": 12.214}, "sites": [["V", "2g", 0, 0, 0.3362], ["V", "2h", "1/3", "2/3", 0.1557], ["Ni", "1a", 0, 0, 0], ["Ge", "1d", "1/3", "2/3", 0.5], ["C", "2i", "2/3", "1/3", 0.2447]], "relaxed_in": "r²SCAN", "starting_structure": "a calculated one from the Open Quantum Materials Database"}, "ground_state": {"method": "r²SCAN", "program": "dft", "energy_above_hull_meV_per_atom": 108, "magnetic_order": "none"}, "notes_on_the_results": {"notes": ["The free electrons' plasma energy is 3.24 eV (3.8 across c and 1.8 along c). The plasmon is given for light polarised across c, where the crystal conducts best. That polarisation's ε₁ first rises through zero at 0.45 eV, but with an ε₂ of 62 that is too damped to count as a plasmon. The lowest zero that is sharp, or has little loss, is the plasmon at 18.71 eV.", "Up to 8 eV, the mean ε₂ of the transitions between bands has local peaks of 78 at 0.5 eV and 16 at 4.0 eV. For light polarised across c, the ε₂ of the transitions between bands is already over 1 at 0.3 eV, the lowest energy that is looked at, so no onset is given. A clear window, in which it stays under 1 just above the plasmon, is looked for only where the plasmon lies under 5 eV.", "At 633 nm, by axis, ε is 0.85 + 24i across c and −1.7 + 22i along c.", "The absorption of a small sphere of it in water has no strong, clear peak between 0.5 and 5 eV, but rises to 38 μm² per μm³ by 5 eV. The sphere's plasmon needs ε₁ near −3.5 and a small ε₂.", "From 1.91 eV to 2.35 eV, ε₁ is negative for one polarisation and positive for another, and that is the widest of several such stretches. But to count as hyperbolic it has to be larger in size than ε₂ in both, and no such range is 0.05 eV wide. Within that stretch it comes nearest at 2.12 eV, where ε is 1.6 + 24i across c and −3.2 + 22i along c."]}, "run_times": {"this_property": ["r²SCAN single point with independent-particle optics (8 atoms, 900 k-points, 103 bands, k·p interpolation between the k-points): 79 s on 4 vCPUs (Intel Xeon)."]}}